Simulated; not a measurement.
{"formula": "Nb2B3", "space_group": "Cmcm", "property": "dilute substitutional solute", "of": {"solute": "C", "on_the_site_of": "B"}, "method": {"name": "r²SCAN supercell, relaxed in a fixed cell and corrected for its strain", "program": "dft", "known_error": "In pure non-magnetic metals, plain r²SCAN missed 22 measured heats of solution by 0.13 eV on average and up to 0.5, 32 changes of volume by 0.6 Å³ and up to 3.8, with transition metals' the worst, and 18 bindings with a vacancy by 0.07 eV and up to 0.2, and all three heats at saturation were 0.3 to 0.7 eV too high; no compound was checked."}, "notes": ["One atom of C took the place of one of B in a supercell of 90 atoms that repeats every 9.4 Å, and the atoms were relaxed in the fixed cell. Each of three unlike sites was calculated.", "An element's sites are numbered in the order in which the structure lists them."], "values": {"replaces": "B", "site": ["B", "4c", 0, 0.6652, 0.25], "heat_of_solution_from_its_element_eV": 1.54, "chemical_potential_of_the_replaced_atom_for_that_heat_from_its_element_eV": -0.56, "heat_of_solution_at_saturation_eV": 1.66, "change_of_volume_Å3_per_solute_atom": -1.9}, "structure": {"cell": {"a": 3.308, "b": 19.487, "c": 3.128}, "sites": [["Nb", "4c", 0, 0.0689, 0.25], ["Nb", "4c", 0, 0.7975, 0.25], ["B", "4c", 0, 0.3844, 0.25], ["B", "4c", 0, 0.477, 0.25], ["B", "4c", 0, 0.6652, 0.25]], "relaxed_in": "r²SCAN", "starting_structure": "a calculated one from the Materials Project"}, "ground_state": {"method": "r²SCAN", "program": "dft", "energy_above_hull_meV_per_atom": 0, "magnetic_order": "none"}, "notes_on_the_results": {"notes": ["Its heat of solution on B3 is 1.54 eV, counted from graphite (space group P6_3/mmc). That is for the growth of the host that favours the solute most, with a chemical potential, counted from the element at 0 K, of −0.56 eV for B, in equilibrium with solid Nb₃B₄ from the Materials Project. The heat would be 1.93 eV on B1 and 2.10 eV on B2. At saturation the heat on B3 is 1.66 eV, with chemical potentials, counted from the elements at 0 K, of 0.00 eV for C and −0.45 eV for B, in equilibrium with elemental C and solid Nb₇B₆C₃ from the Materials Project. The higher the heat at saturation, the less dissolves there. The other elements' sites weren't calculated, and may be cheaper.", "With the C on B3, relaxing moves the nearest atoms: 2 B by 0.03 Å inwards. The C stays on the site, and as nearest neighbours has 2 B at 1.81 Å. By the cell's stress and the host's bulk modulus, each atom of C would shrink the crystal by 1.9 Å³, or 19% of a mean atom's volume. This state has no moments, and no run started with one on the solute.", "On B1 the C would change the volume by −1.6 Å³, and has 3 B at 1.76 to 1.82 Å. On B2 it would change the volume by −1.4 Å³, and has 3 B at 1.75 Å.", "No site between the atoms was calculated. Each cell was relaxed again after the C had been pushed 0.3 Å off its place, so that no symmetry could hold it. That gained no more than 0.02 eV. A lower form may still have been missed. Zero-point motion and the entropy of vibrations are left out."]}, "run_times": {"this_property": ["Choice of a supercell: 3 s on 16 vCPUs (AMD EPYC).", "r²SCAN single point, 9 runs: from 18 s (10 atoms, 1,296 k-points) to 1.8 min (90 atoms, 144 k-points) on 16 vCPUs (AMD EPYC), summing to 8.1 min.", "r²SCAN relaxation in a fixed cell, 9 runs (90 atoms, 16 k-points): from 28 s (4 steps) to 57 s (5 steps) on 16 vCPUs (AMD EPYC), summing to 5.8 min.", "Together these used 3.7 vCPU-hours.", "Its runs, timed or not, include those on the perfect crystal, but not any shared ones behind its elements' energies and its competing phases."]}}